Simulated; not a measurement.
{"formula": "CuSeO3", "space_group": "P2_1/c", "property": "refractive index and optical absorption", "method": {"name": "r²SCAN+rVV10 by independent particles, moved to HSE06's gap, without excitons, local fields, phonons or spin–orbit coupling", "program": "dft", "known_error": "We have no test on magnets, and in our tests on 54 other crystals with direct gaps over 1.2 eV, it missed the refractive index measured below the gap by 3% on average."}, "notes": ["The onsets share the error of HSE06's gap. In our tests on nine magnetic oxides of copper, HSE06's gap was always wider than the measured one, by 1.4 eV on average.", "Coordinates of k are in the reciprocal axes of the conventional cell.", "The remaining notes are on the crystal's structure and ground state.", "A crystal with this formula and space group has been made, but this one began from another, predicted structure, and needn't have the same arrangement of atoms.", "r²SCAN binds monovalent Cu in oxides too weakly against divalent Cu and the metal, by about 0.1 eV for each Cu atom in our test against measurement. So it makes Cu₂O unstable against CuO and Cu, though the real one is stable.", "Without a U, the gap in r²SCAN+rVV10 of a compound with moments on an open d shell can be several times too narrow.", "r²SCAN+rVV10 can choose the wrong magnetic order, or give one to a crystal that really has none."], "caution": "Some of these results are doubtful; see the notes after them.", "values": {"refractive_index_at_long_wavelengths": 1.99, "electronic_permittivity": 3.95, "refractive_index_at_589_nm": 2.05, "refractive_index_at_589_nm_by_polarisation": {"nearly perpendicular to the bc plane": 1.89, "along b": 2.09, "at 8° from c": 2.17}, "birefringence_at_long_wavelengths": 0.233, "birefringence_at_589_nm": 0.274, "abbe_number": 18, "onset_of_direct_absorption_at_1_per_μm_eV": 3.68, "onset_above_band_gap_eV": 0.0, "onset_of_direct_absorption_at_10_per_μm_eV": 3.71, "direct_absorption_at_589_nm_per_μm": 0, "efficiency_of_an_ideal_solar_cell_0.5_μm_thick_by_direct_absorption_percent": 0.6}, "structure": {"cell": {"a": 5.333, "b": 8.785, "c": 7.47, "beta": 130.18}, "sites": [["Cu", "4e", 0.1134, 0.0174, 0.3609], ["Se", "4e", 0.3175, 0.7031, 0.611], ["O", "4e", 0.0547, 0.1388, 0.1251], ["O", "4e", 0.1971, 0.6096, 0.1124], ["O", "4e", 0.3648, 0.6321, 0.8443]], "relaxed_in": "r²SCAN+rVV10", "starting_structure": "a calculated one from the Alexandria database"}, "ground_state": {"method": "r²SCAN+rVV10", "program": "dft", "energy_above_hull_meV_per_atom": 18, "magnetic_order": "antiferromagnetic"}, "notes_on_the_results": {"notes": ["Every transition is moved up by 2.06 eV, which makes the least direct gap 3.68 eV, as in HSE06. That is also its band gap.", "The transition across r²SCAN+rVV10's least direct gap, at a point near k = (0.4, 0, −0.8), is weak: its Kane energy 2|p|²/m is 0.06 eV, as a mean over polarisations. No transition at that point up to 3.0 eV higher has a mean Kane energy of 1 eV. But absorption is strong just above that gap, so the transition across the least direct gap doesn't describe the edge.", "The polarisations' onsets lie close together: their spread, from where one reaches 1 per μm to where all do, is 0.01 eV.", "Up to 11 eV, the mean ε₂, smoothed by 0.1 eV, has peaks of 3.1 at 4.2 eV, 2.6 at 6.4 eV and 3.9 at 8.2 eV.", "The shift exceeds the gap that it corrects, so the strength of the absorption near the edge is uncertain. Where that absorption is strong, the index is uncertain too, even at long wavelengths. In a magnet one shift for all transitions is crude, and those within an ion's own shell, which colour many such crystals, are missing. Local fields, which are strong in a molecule or a molecular ion, would lower the index most along its bonds, and can halve the birefringence.", "The remaining notes are on the crystal's structure and ground state.", "The crystal's strongest bonds, judged by their lengths, formed layers before its relaxation, and now form a three-dimensional network.", "The crystal lies 18 meV per atom above another structure of this formula, one from the Materials Project in space group Pbca."]}, "run_times": {"this_property": ["HSE06 single point with band energies (20 atoms, 32 k-points, bands at 5 k-points, spin-polarised): 3.4 min on 16 vCPUs (Intel Xeon).", "r²SCAN+rVV10 single point with independent-particle optics (20 atoms, 150 k-points, 75-point k-mesh for the optics, 165 bands, k·p interpolation between the k-points, spin-polarised): 1.8 min on 16 vCPUs (Intel Xeon).", "r²SCAN+rVV10 single point with independent-particle optics (20 atoms, 150 k-points, 1 k-point for the optics, 29 empty bands, spin-polarised): 3.3 min on 16 vCPUs (Intel Xeon).", "Together these used 2.2 vCPU-hours."]}}